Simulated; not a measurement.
{"formula": "Pt2AuGe4", "space_group": "C2/m", "property": "Mössbauer parameters", "of": {"nucleus": "197Au"}, "method": {"name": "r²SCAN", "program": "dft", "known_error": "Those of linear gold(I) were 11 to 38% too small, and those of square-planar gold(III) up to 1.9 mm/s off, most of all where the measured one is near zero."}, "notes": ["Spin–orbit coupling is left out, which can move the gradients at and beside Pt and Au. In our tests it moved some heavy elements' by next to nothing, and Bi's in Bi₂Se₃ by over half.", "The line was fitted to shifts from −1.47 to +2.45 mm/s, so one outside that range may be further off."], "values": {"sites": {"Au": {"isomer_shift_mm_per_s": null, "quadrupole_splitting_mm_per_s": -2.69, "Vzz_1e21_V_per_m2": -23.0, "asymmetry": 0.8, "Vzz_axis": "at 47° to its shortest bond (to Ge)"}}}, "structure": {"cell": {"a": 7.269, "b": 4.022, "c": 9.341, "beta": 108.9}, "sites": [["Pt", "4i", 0.0747, 0, 0.3066], ["Au", "2a", 0, 0, 0], ["Ge", "4i", 0.2084, 0, 0.5964], ["Ge", "4i", 0.3651, 0, 0.1704]], "relaxed_in": "r²SCAN", "starting_structure": "a calculated one from the Alexandria database"}, "ground_state": {"method": "r²SCAN", "program": "dft", "energy_above_hull_meV_per_atom": 60, "magnetic_order": "none"}, "notes_on_the_results": {"notes": ["The parameters are for atoms at rest. Velocities are for the γ ray of 77.3 keV. The splitting has the sign of eQVzz, for the ground level's tabulated quadrupole moment Q of +547 mb (Stone, IAEA, INDC(NDS)-0833, 2021).", "At Au the isomer shift comes out as +2.52 mm/s.", "By Löwdin's projections in the DFT code, Au's d orbitals hold 9.58 electrons, and dxy + dx²−y² − (dxz + dyz)/2 − dz² is +0.05, with z along the axis of Vzz. These counts move charge from anions to cations, so they compare only between sites with like neighbours, and to about 0.03 electron. A positive imbalance makes Vzz more positive, but uneven p orbitals, which aren't counted, often outweigh it.", "The isomer shift is against a source in Pt, from the density at the nucleus by a straight line that is fitted to the measured shifts of 12 sites. It misses those by nearly a fifth of their range, so the shift isn't given as a value."]}, "run_times": {"this_property": ["r²SCAN single point with electric field gradients (7 atoms, 3,200 k-points): 52 s on 16 vCPUs (Intel Xeon).", "r²SCAN single point with electric field gradients on a coarser k-mesh as a check (7 atoms, 1,536 k-points): 2.0 min on 4 vCPUs (Intel Xeon).", "r²SCAN single point (7 atoms, 720 k-points): 14 s on 16 vCPUs (AMD EPYC).", "Together these used 26 vCPU-minutes."]}}